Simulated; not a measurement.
{"formula": "CaHBr", "space_group": "P4/nmm", "property": "electronic permittivity and Born charges", "method": {"name": "HSE06 perturbation theory, with the ions held, on the structure from r²SCAN+rVV10", "program": "dft", "known_error": "In our tests of HSE06 on 19 crystals without moments, the electronic permittivity was typically 2% from the measured one, and at worst 35% too low."}, "notes": ["The indices and the reflectance, at normal incidence, hold well below the gap and above the vibrations, and the polarisability is by Clausius and Mossotti's relation. A single permittivity is a mean over directions, and the single index and the reflectance follow from the mean electronic permittivity. The principal indices are listed lowest first, and the birefringence is their spread.", "Tensors have x along a and y in the plane of a and b, and a Born tensor is that of the atom at its site's listed position, with a row for each direction of the field.", "The structure's stability wasn't tested in HSE06.", "The remaining notes are on the crystal's structure and ground state.", "The gap in r²SCAN+rVV10 is typically 20 to 30% too narrow, by our tests."], "values": {"electronic_permittivity": 3.68, "refractive_index": 1.92, "principal_refractive_indices": [1.903, 1.926, 1.926], "birefringence": 0.023, "reflectance_below_the_gap": 0.099, "electronic_polarisability_Å3_per_formula_unit": 6.51, "electronic_permittivity_tensor": [[3.71, 0, 0], [0, 3.71, 0], [0, 0, 3.62]], "born_charges_e": [{"site": "Ca", "mean": 2.19, "tensor": [[2.3, 0, 0], [0, 2.3, 0], [0, 0, 1.97]]}, {"site": "H", "mean": -0.95, "tensor": [[-0.96, 0, 0], [0, -0.96, 0], [0, 0, -0.91]]}, {"site": "Br", "mean": -1.25, "tensor": [[-1.34, 0, 0], [0, -1.34, 0], [0, 0, -1.06]]}]}, "structure": {"origin_choice": 2, "cell": {"a": 3.834, "c": 7.868}, "sites": [["Ca", "2c", 0.25, 0.25, 0.1638], ["H", "2a", 0.75, 0.25, 0], ["Br", "2c", 0.25, 0.25, 0.6699]], "relaxed_in": "r²SCAN+rVV10", "starting_structure": "a measured one from the Crystallography Open Database"}, "ground_state": {"method": "r²SCAN+rVV10", "program": "dft", "energy_above_hull_meV_per_atom": 0, "magnetic_order": "none"}, "run_times": {"this_property": ["HSE06 single point (6 atoms, 32 k-points): 6 s on 16 vCPUs (AMD EPYC).", "HSE06 DFPT permittivity and Born charges with their ground state (6 atoms, 32 k-points, further k-points of its own for the field's response): 20 s on 16 vCPUs (AMD EPYC).", "Together these used 6.9 vCPU-minutes."]}}